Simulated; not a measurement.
{"molecule": "SiCpCl3", "what": "The cross section and rate for the ionisation of trichloro(cyclopentadienyl)silane by electrons, with its polarisability, in the gas", "formula": "C5H5Cl3Si", "ligands": {"Cp": "cyclopentadienyl"}, "about": "Each species is calculated as one molecule in vacuum, in its lowest form found. Molecules are chosen to fill series, and some have never been made.", "series": ["The ions of MCpCl3, in the gas", "The ions of SiCl3X, in the gas", "The ions of SiCpX3, in the gas", "The ions of SiCpClₙ, in the gas"], "method": {"structure": "The lowest form found of the neutral, a singlet, from starts that the learned potential OrbMol-v2 proposed. It was relaxed in ωB97X-D3(BJ), in PySCF.", "cross_section": "The binary-encounter-Bethe (BEB) model of Kim and Rudd (Phys. Rev. A 50, 3954), a formula with no fitted constant, on the binding and kinetic energies of Hartree–Fock orbitals from PySCF 2.15.1. Those are in def2-TZVP. The level with the largest share (100%) of the orbital that ωB97X-D3(BJ)'s ion lacks is moved to ωB97M-V's vertical ionisation energy, as is any that lies above that, and the others keep Hartree–Fock's energies, which are often too deep. The rates depend strongly on those levels, so they're rougher than the peak. It's the total over all the ions that a collision gives, but leaves out excitation followed by autoionisation. Orbitals of like energies are listed together. Atoms beyond Ne have that basis uncontracted, and SBKJC core potentials, after Huo and Kim (Chem. Phys. Lett. 319, 576). Ionisation from those cores is left out.", "on_G₀W₀'s_levels": "The same sum, on ωB97X-D3(BJ)'s orbitals in that basis, with their binding energies from PySCF's G₀W₀ (density-fitted, by analytic continuation), and with no level moved. Each estimates a band of the photoelectron spectrum, without spin–orbit coupling, though beyond about 20 eV a real band often breaks up into satellites. Levels that DFT puts deeper than 40 eV only keep DFT's energies, and are marked so. A level's make-up is Löwdin's, in the free atoms' orbitals.", "dipole_and_polarisability": "ωB97M-V without its VV10 term, in PySCF, with all electrons in x2c-TZVPPall and diffuse functions. The polarisability is the electronic part alone, from the dipole in small static fields."}, "checks_against_measurements": ["On 13 measured peak cross sections of main-group molecules (etchants, CO2 and halides of Si, Ga, Ge and Sn), BEB on Hartree–Fock's levels is off by a mean of 1.54 Å² (20.6%), and it misses the limits that were set beforehand (20% in values, 50% in their differences, and 85% of those with the right sign). Its mean signed error is -9.8%, and its largest is 3.71 Å². Its differences between related molecules are 38% off, and 10 of the 11 that are clearly not zero have the right sign. On those 13, BEB on G₀W₀'s levels is off by 22.7%, and misses the limits too. On 7 more (alcohols, oxides of nitrogen and C2H2), which are too few to judge, the two are off by 12.5% and 20.6%, or 16.1% and 19.5% with a rough value for SiMe4.", "The rates, and the cross sections away from the peak, aren't checked.", "On 240 measured photoelectron bands up to 20 eV, of 50 small closed-shell molecules with no metal (matched in order), G₀W₀ is off by a mean of 0.24 eV (1.6%) and at most 1.0 eV, which passes the limit of 3% that was set beforehand. On 58 measured first bands of closed shells, many with heavy atoms, G₀W₀ is off by a mean of 0.15 eV (1.3%) and at most 0.5 eV, which passes the limit of 3% that was set beforehand. Radicals' aren't checked.", "On 16 measured polarisabilities (of hydrides, halides, three metallocenes and OsO4), ωB97M-V is off by a mean of 0.31 Å³ (3.6%), which passes the limit of 6% that was set beforehand, as do its trends. It had no case like this one, so this counts as unchecked."], "vertical_ionisation_energy_eV": {"ωB97M-V": 8.74, "PBE0-D3(BJ)": 8.67, "r²SCAN-D4": 8.59, "B2GP-PLYP-D3(BJ)": 8.81, "CCSD(T)": 8.98}, "Hartree–Fock_orbitals_[binding_eV,kinetic_eV,electrons]": [[8.9, 29.3, 2, "moved to the ionisation energy"], [11.0, 28.2, 2], [12.4, 25.0, 2], [12.8, 24.7, 4], [13.1, 27.0, 2], [13.6, 23.6, 4], [14.4, 32.4, 4], [14.8, 34.4, 2], [15.5, 22.4, 2], [15.7, 28.7, 4], [16.4, 23.8, 2], [18.8, 21.1, 2], [19.5, 25.1, 2], [20.3, 34.7, 2], [21.1, 34.3, 2], [26.5, 38.0, 2], [26.7, 42.6, 2], [30.0, 14.9, 4], [31.1, 16.2, 2], [32.0, 34.2, 2], [306.1, 435.9, 10]], "BEB_cross_section_Å²": {"10 eV": 0.244, "12 eV": 0.742, "15 eV": 2.59, "20 eV": 7.41, "30 eV": 14.5, "50 eV": 20.5, "70 eV": 21.7, "100 eV": 21.0, "200 eV": 16.5, "500 eV": 9.55, "1000 eV": 5.76}, "its_peak": {"eV": 73, "Å²": 21.7}, "BEB_rate_coefficient_for_Maxwellian_electrons_m³_per_s": {"kT = 2 eV": {"value": 4.9e-16, "with_the_methods'_highest_and_lowest_ionisation_energies": [4.5e-16, 5.2e-16]}, "kT = 3 eV": {"value": 3.9e-15, "with_the_methods'_highest_and_lowest_ionisation_energies": [3.8e-15, 4.1e-15]}, "kT = 5 eV": {"value": 2.7e-14, "with_the_methods'_highest_and_lowest_ionisation_energies": [2.6e-14, 2.7e-14]}, "kT = 10 eV": {"value": 1.4e-13, "with_the_methods'_highest_and_lowest_ionisation_energies": [1.4e-13, 1.5e-13]}}, "on_G₀W₀'s_levels": {"G₀W₀_levels_[binding_eV,kinetic_eV,electrons,make-up]": [[8.9, 31.3, 2, "96% C 2p"], [10.6, 29.8, 2, "73% C 2p"], [11.7, 25.3, 2, "100% Cl 3p"], [12.1, 24.9, 4, "96% Cl 3p"], [12.2, 28.1, 2, "50% Cl 3p, 42% C 2p"], [12.7, 24.1, 4, "92% Cl 3p"], [13.3, 33.7, 4, "64% C 2p"], [13.6, 33.1, 2, "55% C 2p, 27% Cl 3p"], [14.3, 35.6, 2, "69% C 2p, 26% H 1s"], [14.6, 22.6, 4, "68% Cl 3p"], [15.1, 23.5, 2, "47% C 2p, 29% Cl 3p"], [17.3, 22.9, 2, "35% C 2p, 25% Cl 3p"], [17.7, 25.6, 2, "46% C 2p"], [18.2, 35.5, 2, "51% C 2p, 23% C 2s"], [18.7, 33.3, 2, "40% C 2p, 24% C 2s"], [22.8, 38.6, 2, "51% C 2s, 27% C 2p"], [22.9, 43.2, 2, "56% C 2s, 29% C 2p"], [25.3, 15.0, 4, "84% Cl 3s"], [26.3, 21.8, 2, "51% Cl 3s, 20% C 2s"], [27.1, 28.9, 2, "46% C 2s, 22% Cl 3s"], [280.0, 435.4, 10, "99% C 1s", "DFT's"]], "BEB_cross_section_Å²": {"10 eV": 0.191, "12 eV": 0.746, "15 eV": 3.46, "20 eV": 9.16, "30 eV": 17.2, "50 eV": 23.5, "70 eV": 24.6, "100 eV": 23.6, "200 eV": 18.3, "500 eV": 10.5, "1000 eV": 6.31}, "its_peak": {"eV": 70, "Å²": 24.6}, "BEB_rate_coefficient_for_Maxwellian_electrons_m³_per_s": {"kT = 2 eV": 5.7e-16, "kT = 3 eV": 4.8e-15, "kT = 5 eV": 3.2e-14, "kT = 10 eV": 1.7e-13}, "agreement": "Its first level, at 8.92 eV, is 2% above ωB97M-V's vertical ionisation energy. Its peak is 13% above that on Hartree–Fock's levels, and its rate at kT = 3 eV is 22% above theirs."}, "in_ωB97M-V": {"dipole_moment_D": 1.73, "mean_polarisability_Å³": 17.6}, "atoms_in_ωB97X-D3(BJ)_Å": "Si 0.000 0.000 0.000; C 0.519 3.151 -1.562; C 1.267 2.068 -1.237; C 0.894 1.626 0.145; C -0.096 2.655 0.598; C -0.326 3.514 -0.424; H 0.536 3.676 -2.519; H 1.990 1.551 -1.869; H 1.739 1.444 0.830; H -0.571 2.654 1.580; H -1.031 4.348 -0.412; Cl -0.625 -0.606 1.840; Cl -1.608 0.118 -1.224; Cl 1.268 -1.419 -0.724", "run_times": ["ωB97X-D3(BJ) relaxations of a neutral species, with its vibrations, and its single points in four functionals and with spin–orbit coupling, and its ions at that structure, its Hartree–Fock orbitals and its dipole in small fields, in PySCF (14 atoms): 561 s on 8 vCPUs (AMD EPYC).", "ωB97X-D3(BJ) single points of a neutral and its cation, with the neutral's Hartree–Fock orbitals and G0W0 levels, in PySCF (14 atoms): 170 s on 8 vCPUs (Intel Xeon)."]}